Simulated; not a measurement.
{"formula": "CdAs", "space_group": "Pbca", "property": "electric field gradients and quadrupole couplings", "method": {"name": "r²SCAN", "program": "dft", "known_error": "In our tests on 74 crystals, 83 quadrupole couplings of various elements lay typically 10% from the measured ones, and within 25% four times in five, though small ones can be far off."}, "notes": ["The gradients are for atoms at rest. Vzz is the tensor's principal value of largest size. A coupling is the size of eQVzz/h, for the isotope's tabulated quadrupole moment Q (Stone, IAEA, INDC(NDS)-0833, 2021)."], "caution": "Some of these results are doubtful; see the notes after them.", "structure": {"cell": {"a": 6.038, "b": 7.852, "c": 8.086}, "sites": [["Cd", "8c", 0.0456, 0.1301, 0.1383], ["As", "8c", 0.1331, 0.5648, 0.9047]], "relaxed_in": "r²SCAN", "starting_structure": "a calculated one from the Materials Project"}, "values": {"sites": {"Cd": {"Vzz_1e21_V_per_m2": 11.2, "asymmetry": 0.89}, "As": {"Vzz_1e21_V_per_m2": 15.6, "asymmetry": 0.16, "Vzz_axis": "towards a neighbouring As", "isotope": "75As", "quadrupole_coupling_size_MHz": 117, "highest_NQR_line_MHz": 58.7}}}, "ground_state": {"method": "r²SCAN", "program": "dft", "energy_above_hull_meV_per_atom": 11, "magnetic_order": "none"}, "notes_on_the_results": {"notes": ["By Löwdin's projections, As's p orbital along the axis of Vzz holds 1.07 electrons, and the two across it 1.54 each on average. These counts move charge from anions to cations, so they compare only between sites with like neighbours, and to about 0.03 electron. In our tests such counts followed large changes of a gradient, but not always those of about 10%.", "Where the asymmetry is near 1, Vzz's sign and axis say little.", "The remaining notes are on the crystal's structure and ground state.", "In r²SCAN, a gap as narrow as this crystal's is often half the real one, or less."]}, "run_times": {"this_property": ["r²SCAN single point with electric field gradients (16 atoms, 96 k-points): 24 s on 4 vCPUs (AMD EPYC).", "r²SCAN single point (16 atoms, 96 k-points): 36 s on 4 vCPUs (AMD EPYC).", "Together these used 4.0 vCPU-minutes."]}}